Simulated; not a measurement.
{"formula": "Ba3Al2Sb4", "space_group": "C2/m", "property": "Bader charges", "method": {"name": "r²SCAN+rVV10, with Bader's analysis of the density", "program": "our DFT code", "known_error": "In our tests on over 100 crystals, our DFT code's and VASP's mean charges of an element differed by 0.01 e in the median, and by about 0.3 e at most, in perchlorates, where our DFT code's match a calculation with all the electrons."}, "notes": ["Sites are numbered by element in the order of the structure's list, and are given only where an element's atoms differ by 0.05 e or more.", "A Bader charge is not an oxidation state: in a salt it's usually smaller, and in an alloy it also counts how the atoms share the space.", "Our own script averages the atoms' charges, and gives any maximum of the density on a bond between two like atoms of a non-metal or metalloid to those atoms.", "Electrons between the atoms, as in an electride, count as an atom's unless the density has a maximum there.", "The values leave out spin–orbit coupling."], "caution": "The crystal's structure or ground state is in some doubt; see the notes after the results.", "values": {"mean_charges_e": {"Ba": 1.3, "Al": 1.5, "Sb": -1.73}, "charges_of_unlike_sites_e": {"Ba1": 1.26, "Ba2": 1.32, "Sb1": -1.79, "Sb2": -1.66}, "mean_basin_volumes_Å3": {"Ba": 30.2, "Al": 12.7, "Sb": 49.3}}, "structure": {"cell": {"a": 17.537, "b": 4.533, "c": 8.414, "beta": 110.6}, "sites": [["Ba", "2a", 0, 0, 0], ["Ba", "4i", 0.1274, 0, 0.5461], ["Al", "4i", 0.3287, 0, 0.0253], ["Sb", "4i", 0.2142, 0, 0.1854], ["Sb", "4i", 0.471, 0, 0.2774]], "relaxed_in": "r²SCAN+rVV10", "starting_structure": "a calculated one from the Open Quantum Materials Database"}, "ground_state": {"method": "r²SCAN+rVV10", "program": "our DFT code", "energy_above_hull_meV_per_atom": 43, "magnetic_order": "none"}, "notes_on_the_results": {"notes": ["The remaining notes are on the crystal's structure and ground state.", "Another structure of this formula, one built by analogy with a form of Ba₃Al₂As₄, in space group Pnma, lies 40 meV per atom below the crystal.", "The ground state's bands, in r²SCAN+rVV10, touch or overlap only slightly, and that functional can close a real gap."]}, "run_times": {"this_property": ["Our DFT code, r²SCAN+rVV10 single point with Bader charges (9 atoms, 360 k-points): 27 s on 16 vCPUs (Intel Xeon)."]}}